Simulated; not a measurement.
{"step": "O–H → H on another O, sought towards the channel's middle, in a cell of charge +1", "site": "one of the stack's own O atoms", "place": "5.3 Å into the amorphous Al₂O₃ from interface 1, ZnO(11-20) under amorphous Al₂O₃", "stack": "amorphous Al₂O₃ on ZnO(11-20)", "series": ["a proton's hop in amorphous Al₂O₃, towards the channel's middle, in a stack of amorphous Al₂O₃ on ZnO(11-20), by its depth at interface 1, ZnO(11-20) under amorphous Al₂O₃"], "model": "The clean cell has 253 atoms and is 11.2 × 10.4 Å in the plane. It repeats 13 Å of ZnO and 12 Å of amorphous Al₂O₃, with no vacuum. The periodic stack has 13 Å of ZnO(11-20), at its own lattice, and 12 Å of amorphous Al₂O₃, with two abrupt interfaces and no hydrogen. The glass was melted and quenched between the crystal's faces, with springs to keep the crystal whole, on the learned potential NEP89, and then annealed on the learned potential PET-MAD, while a restraint kept the layers from polarising along the normal. This one was chosen from 8 that r²SCAN relaxed, by their energies, gaps, built-in fields and odd coordinations. r²SCAN aged it by keeping whichever of 210 local disturbances lowered it without ordering the glass further, and relaxed its atoms and its period. One that lowered it by 0.3 eV, at rough settings, wasn't kept. It is one model of many possible local structures. The disorder of so small a cell leaves a built-in field of about 0.7 V/nm in the film, in HSE06, which shifts its levels with depth.", "method": "Plane-wave PAW DFT in our DFT code, with waves that fade out about a cutoff of 510 eV and end at 561, the one k-point (¼, ¼, ¼) and 0.01 eV of Gaussian smearing. A model of springs sketched routes for this step, with its possible partners and the sides from which they meet. A learned potential followed those, and proposed 2 routes. The meta-GGA r²SCAN took a single point at each one's top, and relaxed the ends of each, with all atoms free in a fixed lattice. It ran a climbing-image nudged elastic band of five inner images on 1 of them. The screened hybrid HSE06 then relaxed that route's ends and band again. The values in the double range-separated hybrid HISS are single points on HSE06's structures. A charge's periodic images are removed by this study's own solution of Komsa and Pasquarello's model for layered dielectrics. A band edge is the bulk's in the same functional, lined up by the potential in its layer. Every functional's start, top and end were solved with a search for lower electronic states. This is one step at one site of one model, and another mechanism can be lower. The energies have no vibrations, tunnelling or temperature.", "known_errors": "Against 10 measured activation energies of H₂'s reaction with dangling bonds and of the H's loss, with zero-point terms, HSE06 was 0.35 eV off on average (16% of their size). That missed our marks, but beat predicting no change between like cases. The others' mean misses were: HISS 0.36 eV (17%), r²SCAN 0.39 eV (18%). At the Si and Ge of a channel, its barriers counted from H₂ in the gas were on average 0.33 eV too low (21%), and its energies to free an H atom 0.48 eV too high (18%). Some of the measured barriers count from H₂ dissolved in the oxide, which could move that first error by 0.1 eV (6%) either way. Those are all in Si, SiGe, SiC or SiO₂, and no other material's, passivant's or step's energy was checked. In 162 cases drawn at random, a wider search from another seed found a top over 0.1 eV lower in r²SCAN for 11, by up to 1.05 eV (65% of its barrier). In 124 cases, VASP's r²SCAN barrier on the same structures differed by 0.01 eV on average (0.9%).", "notes": ["In r²SCAN an atom over 5 Å away moves by over 0.4 Å between the ends, so the energies may include a change in the stack itself.", "The two paths differ in whether Al144–O200 and Al162–O183 change, so some of the functionals' spread may come from that."], "conventions": "The reaction energy is the end's less the start's. Each is this route's own local minimum, with the reactants or the products side by side, and their lowest form can lie well under it. Atoms keep their numbers in the clean stack, but for added ones and the site's own H, which follow those, and z runs across the layers. Each near atom is given in one periodic image, so a bond may cross the cell's edge. An IAO charge is an atom's charge in our DFT code's intrinsic atomic orbitals. This thin cell's gap is wider than the bulk's, so it can hold a carrier on atoms that it would leave in a thick layer.", "bonds_in_HSE06": {"broken": ["Al132–O230", "Al144–O200", "Al148–O221", "Al152–O246", "Al162–O183", "Al165–O198", "Al176–O207", "O215–H254"], "formed": ["Al136–O188", "Al140–O215", "Al178–O246", "O198–H254"]}, "barrier_eV": {"HSE06": 1.14, "HISS": 1.1, "r²SCAN": 1.11}, "reverse_barrier_eV": {"HSE06": 1.04, "HISS": 1.12, "r²SCAN": 1.01}, "reaction_energy_eV": {"HSE06": 0.09, "HISS": -0.02, "r²SCAN": 0.1}, "agreement_of_the_functionals": {"spread_of_the_barrier": "0.04 eV, or 4% of HSE06's barrier", "all_give_the_reaction_energy_one_sign": false}, "paths": {"HSE06": {"distance_along_it_angstrom": [0.0, 1.07, 2.18, 3.28, 4.36, 5.28, 6.08], "uncorrected_energy_eV": [0.0, 0.23, 0.41, 0.48, 1.15, 0.26, 0.14], "lengths_angstrom": {"Al132–O230": [2.25, 2.24, 2.5, 2.72, 2.83, 2.87, 2.9], "Al136–O188": [2.74, 2.76, 2.79, 2.82, 2.76, 2.66, 2.17], "Al140–O215": [2.97, 3.03, 2.81, 2.57, 2.37, 2.07, 1.98], "Al144–O200": [2.18, 2.68, 2.78, 2.86, 2.85, 2.87, 2.9], "Al148–O221": [2.1, 2.13, 2.27, 2.59, 2.69, 2.63, 2.62], "Al152–O246": [1.97, 1.96, 2.0, 2.15, 2.19, 2.22, 2.31], "Al162–O183": [2.27, 2.32, 2.38, 2.53, 2.56, 2.57, 2.58], "Al165–O198": [1.88, 1.88, 1.91, 1.99, 2.5, 2.7, 2.66], "Al176–O207": [2.27, 2.21, 2.33, 2.65, 2.67, 2.69, 2.71], "Al178–O246": [2.82, 2.81, 2.57, 2.07, 1.94, 1.92, 1.94], "O198–H254": [4.42, 3.66, 2.7, 2.25, 1.29, 0.96, 0.96], "O215–H254": [0.97, 0.96, 0.97, 0.98, 1.25, 2.28, 2.71]}}, "r²SCAN": {"distance_along_it_angstrom": [0.0, 1.13, 2.08, 3.25, 4.23, 5.1, 5.92], "uncorrected_energy_eV": [0.0, 0.3, 0.41, 0.5, 1.13, 0.28, 0.15], "lengths_angstrom": {"Al132–O230": [2.26, 2.23, 2.49, 2.74, 2.85, 2.88, 2.89], "Al136–O188": [2.78, 2.79, 2.82, 2.84, 2.78, 2.7, 2.21], "Al140–O215": [2.96, 3.03, 2.81, 2.53, 2.32, 2.05, 1.98], "Al148–O221": [2.13, 2.12, 2.26, 2.59, 2.68, 2.62, 2.62], "Al152–O246": [1.97, 1.96, 2.01, 2.16, 2.19, 2.22, 2.31], "Al165–O198": [1.88, 1.89, 1.91, 2.0, 2.46, 2.66, 2.65], "Al176–O207": [2.17, 2.18, 2.31, 2.69, 2.71, 2.73, 2.75], "Al178–O246": [2.79, 2.8, 2.55, 2.06, 1.94, 1.91, 1.94], "O198–H254": [4.44, 3.47, 2.7, 2.19, 1.3, 0.97, 0.96], "O215–H254": [0.97, 0.96, 0.97, 0.98, 1.26, 2.25, 2.71]}}}, "hydrogen's_vibrations_in_r²SCAN": {"moving_atoms_with_all_others_held": ["H254"], "harmonic_modes_per_cm": {"start": [445, 1024, 3591], "top": ["1190i", 1328, 1495], "end": [536, 817, 3660]}, "zero_point_energy_to_add_eV": {"barrier": {"H": -0.139, "D": -0.098}, "reverse_barrier": {"H": -0.136, "D": -0.096}, "reaction_energy": {"H": -0.003, "D": -0.002}}}, "rates": {"about": "Estimates as (kT/h) exp(−barrier/kT), with any zero-point term above, and with no entropy or tunnelling. They are for atoms that already lie as at that end, so the supply of a reactant isn't in them. A barrier under 0.15 eV has none, nor has a path with no top between its ends, or an end that is held or that lies over a dip. The isotope ratio is from the harmonic partition functions of the modes above. An error of 0.1 eV is a factor of 18 at 125 °C, and of 6 at 400 °C.", "forward at 125 °C": {"log10_per_second": {"HSE06": 0.2, "HISS": 0.8, "r²SCAN": 0.6}, "spread_in_decades": 0.6, "rate_over_that_with_D_for_every_moving_H": 3.9}, "forward at 400 °C": {"log10_per_second": {"HSE06": 5.7, "HISS": 6.0, "r²SCAN": 5.9}, "spread_in_decades": 0.3, "rate_over_that_with_D_for_every_moving_H": 2.5}, "reverse at 125 °C": {"log10_per_second": {"HSE06": 1.5, "HISS": 0.5, "r²SCAN": 1.9}, "spread_in_decades": 1.4, "rate_over_that_with_D_for_every_moving_H": 3.8}, "reverse at 400 °C": {"log10_per_second": {"HSE06": 6.4, "HISS": 5.8, "r²SCAN": 6.6}, "spread_in_decades": 0.8, "rate_over_that_with_D_for_every_moving_H": 2.4}}, "electrons_in_HSE06": {"gap of ZnO, eV": 2.52, "start": {"iao_charges": {"H254": 0.41, "O198": -0.89, "O215": -0.78}}, "top": {"iao_charges": {"H254": 0.38, "O198": -0.86, "O215": -0.82}}, "end": {"iao_charges": {"H254": 0.39, "O198": -0.75, "O215": -0.91}}}, "ends_in_HSE06": {"start": [{"atom": "H254", "bonds_angstrom": {"O215": 0.966}}, {"atom": "O198", "bonds_angstrom": {"Al136": 1.768, "Al178": 1.789, "Al165": 1.882}, "bond_angles_degrees": [91.0, 114.2, 146.0]}, {"atom": "O215", "bonds_angstrom": {"H254": 0.966, "Al167": 1.829, "Al148": 1.871}, "bond_angles_degrees": [108.0, 110.9, 137.3]}], "end": [{"atom": "H254", "bonds_angstrom": {"O198": 0.958}}, {"atom": "O198", "bonds_angstrom": {"H254": 0.958, "Al136": 1.804, "Al178": 1.908}, "bond_angles_degrees": [94.4, 114.2, 131.3]}, {"atom": "O215", "bonds_angstrom": {"Al167": 1.779, "Al148": 1.799, "Al140": 1.976}, "bond_angles_degrees": [91.1, 121.6, 146.8]}]}, "near_atoms_in_HSE06_angstrom": {"start": {"H254": [-2.31, -0.27, 1.56], "O215": [-1.9, 0.3, 0.89], "O198": [1.53, 0.01, -0.63], "Al178": [0.19, 1.14, -1.01], "O209": [-0.09, 2.16, 0.35], "Al148": [-2.61, -0.18, -0.78], "Al167": [-1.16, 1.78, 1.66], "O234": [0.44, -2.31, 0.82], "O214": [-1.3, 0.59, -1.86], "O237": [1.92, 0.72, 1.84], "Al140": [-1.26, -2.59, 0.63], "O243": [-1.89, -1.84, -0.8], "Al165": [2.67, -0.67, 0.7], "Al136": [2.35, 0.42, -2.14], "Al130": [1.34, -3.03, -0.53], "O244": [2.88, -2.21, -0.43], "O222": [1.13, 1.7, -2.42], "O242": [-0.63, 1.18, 3.21], "O195": [0.77, -2.93, -2.19], "O246": [-0.22, 3.82, -1.76], "O230": [-2.57, 2.83, 1.88], "O184": [2.65, -1.1, -2.94], "O123": [-2.43, -2.44, 1.93], "O188": [0.43, -0.13, -4.02], "O221": [-4.19, -1.14, 0.2], "Al152": [0.79, 3.29, -3.37], "Al144": [-4.24, -2.34, 1.61], "Al132": [-1.86, 4.79, 1.03], "O200": [-4.15, -3.72, -0.08], "O207": [5.01, -3.63, -1.45], "Al176": [4.58, -4.25, -3.59], "Al162": [3.29, -1.56, 6.45], "O183": [3.09, -3.81, 6.19]}, "top, those over 0.1 Å from the start": {"H254": [0.0, 0.0, 0.0], "O215": [-1.12, 0.07, 0.53], "O198": [1.05, 0.21, -0.72], "Al178": [0.09, 1.76, -1.23], "O209": [0.06, 2.33, 0.47], "Al148": [-2.26, -0.04, -0.92], "Al167": [-1.06, 1.57, 1.59], "O214": [-1.29, 0.91, -2.05], "O237": [1.92, 0.62, 1.81], "Al140": [-1.36, -2.29, 0.62], "O243": [-1.93, -1.77, -0.97], "Al165": [2.74, -0.77, 0.84], "Al136": [2.18, 0.45, -2.09], "Al130": [1.21, -2.97, -0.55], "O244": [2.69, -2.0, -0.48], "O222": [1.18, 1.81, -2.65], "O242": [-0.59, 1.09, 3.2], "O246": [-0.23, 3.62, -1.67], "O230": [-2.59, 2.44, 1.87], "O188": [0.39, -0.09, -4.11], "O221": [-4.29, -1.33, 0.3], "Al152": [0.87, 3.4, -3.55], "Al144": [-4.28, -2.2, 1.84], "Al132": [-1.79, 5.01, 0.97], "O200": [-4.13, -4.0, -0.37], "O207": [4.82, -3.52, -1.17], "Al176": [4.51, -4.18, -3.74], "Al162": [3.3, -1.47, 6.54], "O183": [3.11, -4.01, 6.28]}, "end, those over 0.1 Å from the start": {"H254": [0.75, -0.49, -0.53], "O215": [-1.6, -0.05, 0.75], "O198": [1.2, 0.26, -0.9], "Al178": [0.08, 1.78, -1.18], "O209": [-0.04, 2.2, 0.52], "Al148": [-2.35, -0.01, -0.89], "Al167": [-1.19, 1.45, 1.62], "O234": [0.37, -2.16, 0.87], "O214": [-1.28, 0.91, -1.99], "O237": [1.93, 0.58, 1.77], "Al140": [-1.42, -2.02, 0.67], "O243": [-1.9, -1.72, -1.04], "Al165": [2.84, -0.8, 0.9], "Al136": [2.11, 0.47, -2.45], "Al130": [1.16, -3.01, -0.48], "O244": [2.65, -2.02, -0.42], "O222": [1.13, 1.93, -2.63], "O242": [-0.61, 1.07, 3.22], "O246": [-0.27, 3.65, -1.59], "O230": [-2.63, 2.47, 1.88], "O123": [-2.54, -2.47, 2.0], "O188": [0.6, -0.04, -3.93], "O221": [-4.29, -1.34, 0.27], "Al152": [0.88, 3.45, -3.58], "Al144": [-4.31, -2.16, 1.84], "Al132": [-1.8, 5.1, 0.98], "O200": [-4.12, -4.02, -0.38], "O207": [4.81, -3.54, -1.14], "Al176": [4.54, -4.18, -3.75], "Al162": [3.27, -1.46, 6.54], "O183": [3.09, -4.02, 6.28]}}, "run_times": ["r²SCAN relaxation in our DFT code (253 atoms): 73 s on 16 vCPUs (AMD EPYC).", "r²SCAN single point with a search for lower states in our DFT code, 4 runs (253 to 254 atoms): 106 to 431 s each on 16 vCPUs (AMD EPYC, Intel Xeon).", "sketches of the reaction's routes from a model of springs: 2 s on 2 vCPUs (AMD EPYC).", "searches for saddles and their ends with a learned potential, and not DFT (254 atoms): 19 s on one shared H100.", "r²SCAN single point in our DFT code, 2 runs (254 atoms): 38 to 56 s each on 16 vCPUs (AMD EPYC).", "r²SCAN relaxation of a reaction's end in our DFT code, 4 runs (254 atoms): 100 to 200 s each on 16 vCPUs (AMD EPYC, AMD EPYC 9755, Intel Xeon 6975P-C, Intel Xeon Platinum 8488C).", "r²SCAN elastic band in our DFT code (254 atoms): 1,009 s on 16 vCPUs (AMD EPYC 9R45).", "HSE06 relaxation in our DFT code (253 atoms): 286 s on 16 vCPUs (AMD EPYC).", "HSE06 single point with a search for lower states in our DFT code (253 atoms): 45 s on one H200.", "HSE06 relaxation of a reaction's end in our DFT code, 2 runs (254 atoms): 481 to 1,104 s each on 16 vCPUs (Intel Xeon).", "HSE06 elastic band in our DFT code (254 atoms): 4,131 s on 32 vCPUs (AMD EPYC 9755).", "HSE06 single point with a search for lower states in our DFT code, 3 runs (254 atoms): 681 to 935 s each on 32 vCPUs (Intel Xeon).", "HISS single point with a search for lower states in our DFT code, 3 runs (254 atoms): 740 to 976 s each on 32 vCPUs (Intel Xeon).", "HISS single point with a search for lower states in our DFT code (253 atoms): 56 s on one H200.", "r²SCAN displacements of hydrogen in our DFT code, 3 runs (254 atoms): 139 to 503 s each on 16 vCPUs (AMD EPYC 9R45, Intel Xeon, Intel Xeon 6975P-C)."]}